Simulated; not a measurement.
{"formula": "Ti3AlC2", "space_group": "P6_3/mmc", "property": "the optical frequencies, with the atoms that move in each", "method": {"name": "lattice dynamics at Γ, starting from the crystal as relaxed in optB86b-vdW", "program": "VASP 6.6.1", "run_in": "optB86b-vdW", "as_run": ["VASP calculated the vibrations at Γ from displacements in optB86b-vdW, for the relaxed crystal."], "in_general": "The harmonic frequencies at the zone centre of the primitive cell are calculated in the ground state's own method and magnetic order, for a metal or an insulator. They leave out the longitudinal shift, anharmonicity and the rest of the zone, so they can't show that a crystal is stable. Against 15 or more crystals' measurements, r²SCAN's and HSE06's highest frequency was typically 2 or 3% off, more if soft. Our DFT code gives the force constants, or VASP the forces on displaced atoms, from which our own scripts take them. The scripts impose the crystal's symmetry and the acoustic sum rule, and find the modes."}, "notes": ["VASP calculated the vibrations at Γ from displacements in optB86b-vdW, for the relaxed crystal."], "values": {"lowest_optical_vibration_at_Γ_in_cm⁻¹": 75, "highest_vibration_at_Γ_without_the_longitudinal_shift_in_cm⁻¹": 665}, "structure": {"cell": {"a": 3.066, "c": 18.562}, "sites": [["Ti", "2a", 0, 0, 0], ["Ti", "4f", "1/3", "2/3", 0.1271], ["Al", "2b", 0, 0, 0.25], ["C", "4f", "1/3", "2/3", 0.5693]], "relaxed_in": "optB86b-vdW", "starting_structure": "a calculated one from the Materials Project"}, "notes_on_the_results": {"notes": ["Optical vibrations at Γ in cm⁻¹, each with the element that has the largest share of its kinetic energy: 75 (×2, 86% Ti), 116 (87% Ti), 127 (×2, 65% Al), 166 (×2, 85% Al), 184 (×2, 92% Ti), 198 (50% Ti), 200 (×2, 60% Ti), 271 (93% Ti), 282 (×2, 100% Ti), 283 (×2, 98% Ti), 287 (76% Al), 340 (54% Al), 396 (97% Ti), 410 (87% Ti), 549 (84% C), 558 (84% C), 629 (×2, 92% C), 630 (×2, 92% C), 631 (×2, 85% C), 632 (×2, 86% C), 660 (93% C), 665 (93% C).", "Each element's frequency in cm⁻¹, if one of its atoms moved in every primitive cell, all in step, with the other atoms held, as a root mean square over sites and directions: Ti 283, Al 207 and C 590. That leaves out the forces between an atom and its own copies, the nearest 3.1 Å away, so an atom that moved alone could be far faster. The root mean square of all the frequencies at Γ, with the three acoustic ones as zero, is 404 cm⁻¹."]}, "run_times": {"this_calculation": ["VASP, optB86b-vdW forces in one displaced cell for Γ phonons, 7 runs (12 atoms, 768 k-points): 3.4 to 8.6 min each on 16 vCPUs, summing to 47 min."]}}